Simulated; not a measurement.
{"formula": "Sc2CoPt", "space_group": "Fm-3m", "property": "magnetic ground state among collinear orders", "method": {"name": "r²SCAN", "program": "dft", "known_error": "On metals of V to Ni other than oxides and halides in our tests, it told rightly whether a magnet has a net moment or is an antiferromagnet in 82 of 96, made strong magnets' net moments 14% too large on average, and gave moments to 13 of 22 that have no magnetic order. Its competing phases and elements may have used any of our builds. Put on one zero, their energies agreed within 0.13 meV per atom in nine of ten, but about one magnetic run in fifty ended in another state."}, "notes": ["The moments are spins alone, and a site's is that within a sphere whose radius is about 0.4 of its atom's shortest bond.", "The values with spin–orbit coupling rest on a further run, with no atom moved and the spins started along c. All the others leave it out.", "The polarisation is averaged over about 0.1 eV.", "Moments that are too large can reverse the polarisation's sign, as they do in iron.", "In our tests r²SCAN made most magnetic metals' net moments too large, a few by over half. A weak moment can be several times too large, and even a large one may not be real."], "caution": "Some of these results are doubtful; see the notes after them.", "values": {"magnetic_order": "ferromagnetic", "kind_of_order_is_decided_in_this_method": true, "net_moment_μB_per_formula_unit": 1.04, "magnetisation_T": 0.18, "site_moments_μB": {"Sc": -0.14, "Co": 1.58, "Pt": 0.15}, "spin_polarisation_at_fermi_level_percent": 78, "with_spin_orbit": {"sizes_of_spin_moments_μB": {"Co": 1.58, "Pt": 0.15}, "net_spin_moment_μB_per_formula_unit": 1.04}, "without_it_on_the_same_k_points": {"sizes_of_spin_moments_μB": {"Co": 1.58, "Pt": 0.15}, "net_spin_moment_μB_per_formula_unit": 1.03}, "list_of_orders": [{"order": "parallel spins", "energy_meV_per_magnetic_atom": 0}, {"order": "spins opposed in 2/3 of the Co–Co pairs at 4.57 Å and none at 6.46 Å", "energy_meV_per_magnetic_atom": 9.1}, {"order": "spins opposed in 1/3 of the Co–Co pairs at 4.57 Å and 1/3 at 6.46 Å", "energy_meV_per_magnetic_atom": 78}, {"order": "spins opposed in 2/3 of the Co–Co pairs at 4.57 Å and 1/3 at 6.46 Å", "energy_meV_per_magnetic_atom": 87}]}, "structure": {"cell": {"a": 6.456}, "sites": [["Sc", "8c", 0.25, 0.25, 0.25], ["Co", "4a", 0, 0, 0], ["Pt", "4b", 0.5, 0.5, 0.5]], "relaxed_in": "r²SCAN", "starting_structure": "a calculated one from the Materials Project"}, "ground_state": {"method": "r²SCAN", "program": "dft", "energy_above_hull_meV_per_atom": 0}, "notes_on_the_results": {"notes": ["By their coarse meshes of k-points, the list's energies can be several meV off.", "This is the lowest state found from six collinear starts. The list's distances and energies, per Co, are from rougher runs with fewer k-points, on the structure relaxed from parallel spins. With the two compared states relaxed and with the full k-points, the best other state lies 6.8 meV per Co higher. The list leaves out further states, from +206 up."]}}